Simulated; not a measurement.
{"material": "amorphous SiO₂/largely crystalline HfO₂ with an oxide layer of 50% B and 50% Y", "family": "dipole layers between amorphous silica and largely crystalline hafnia", "design": {"dopant": "B", "codopant": "Y", "share": 50}, "added_cations_1e14_per_cm2": {"B": 3.63, "Y": 3.63}, "method": "Learned potentials made this structure. NEP89 quenched the two films, and PET-MAD relaxed them, and then, with every mass set to 25 u, melted the middle of the stack at 5000 K, held it at 3200 K for 4.5 ps, cooled it to 1400 K in 9 ps and then to 100 K, and relaxed it. r²SCAN at 500 eV (PAW, Γ point, dipole correction) then relaxed it for up to 12 steps, towards 0.12 eV/Å. Atoms tagged 0 stayed where the potentials put them, and those tagged 2 moved as one body. The undoped stacks' and crystalline oxides' values were calculated beforehand in the DFT code, with the same PAW files. A threshold shift is the vacuum step of a blank, which is the same stack with a layer of HfO₂, less this stack's.", "check_against_measurements": "This method missed its check: for six elements, differences between mean shifts were 0.32 V off, where 0.25 was allowed and predicting no change gives 0.44. That supports a large change's direction, and not its size. The other quantities are unchecked. No measured shift was compared for B. Measured with Y alone, in other stacks: −0.14 V for 0.1 nm of its oxide, and −0.22 V for 0.7 nm (Zheng et al., IEEE Transactions on Electron Devices, 2022).", "limits": "There is no silicon channel, gate metal or fixed charge, and the layer was put at the interface by hand. The potentials have no explicit long-range electrostatics. PET-MAD's energies favour large dipoles more than r²SCAN's do, so it probably exaggerates differences between layers. The slab's free faces can set its gap. The melt's height is fixed by an assumed volume for each oxide, which the added thickness mostly repeats.", "note": "This is one small glass. Its step scatters from glass to glass by 0.6 to 1.2 V, depending on the layer, so only the mean of many is a prediction. A state's shares are as the DFT code divides it among the atoms, and another division would give other shares.", "zero_of_the_shifts": "The blank only adds HfO₂ to HfO₂, which should shift nothing, yet its vacuum step lies 0.26 ± 0.05 V from that of the stack with no layer, for an unknown cause. So the zero of these shifts is unsure by about that much, and those from the blank were mostly more negative than the measured ones. This layer's mean shift is negative from the blank and positive from the stack with no layer, so the calculation doesn't show which way it moves a threshold.", "threshold_shift_of_all_cells_V": {"mean": -0.194, "standard_error": 0.08, "cells": 128, "mean_from_the_stack_with_no_layer": 0.071}, "r2SCAN": {"vacuum_step_hafnia_less_silica_eV": -1.98, "slab_gap_eV": 3.67, "highest_filled_state_shares": {"Si": 0.03, "O": 0.94, "Hf": 0.0, "B": 0.0, "Y": 0.02}, "lowest_empty_state_shares": {"Si": 0.0, "O": 0.39, "Hf": 0.61, "B": 0.0, "Y": 0.0}, "threshold_shift_V": 0.739, "largest_force_left_eV_per_angstrom": 0.038, "dopants": {"B": {"effective_coordination_number": 2.66, "oxygen_bond_angstrom": 1.343, "share_of_its_oxygens_on_Si": 0.18, "share_of_its_oxygens_on_Hf": 0.45}, "Y": {"effective_coordination_number": 5.21, "oxygen_bond_angstrom": 2.281, "share_of_its_oxygens_on_Si": 0.4, "share_of_its_oxygens_on_Hf": 0.55}}, "Si_O_Si_bridges": 42, "oxygens_on_one_Si": 12, "O_O_bonds": 0}, "structure_from_the_learned_potentials": {"cell_angstrom": [10.5, 10.5, 29.0], "elements": "Si Si O O O O Si Si O Si Si Si O O Si O O O O O Si Si Si O Si Si O O Si Si O Si O O O O O Si Si O O O O O O O O O O O Si O Si O O O Si O O O Si O O O O O O O O Si Si O O O O O Hf Hf Hf O O O Hf O O O O O Hf O Hf O Hf O O O O Hf O O Hf O Hf Hf Hf O O Hf Hf O Hf O O O O O Hf O O O O O Hf Hf Hf O Hf O Hf O O O O O O Hf O O O O O Hf O Hf O O O B B Y Y O O O O B Y O B O Y O O O", "tags": "11101110100010000010101010011111000100001110011001001010010111100110010111211111121212222121212112221222111211222212111221212112221111222222112111111111111111111111", "positions_angstrom": [[2.246, 8.964, 14.879], [8.258, 0.931, 9.296], [1.847, 5.697, 9.559], [2.651, 1.291, 7.264], [3.705, 8.303, 14.955], [8.828, 0.938, 12.866], [5.85, 8.332, 11.39], [8.625, 1.405, 6.155], [0.382, 9.777, 12.124], [2.862, 2.906, 7.195], [1.826, 6.92, 8.548], [10.411, 3.842, 6.105], [5.474, 4.553, 13.151], [6.499, 3.457, 7.428], [7.624, 4.631, 7.472], [4.256, 3.054, 6.274], [7.015, 5.874, 6.648], [8.949, 10.359, 5.732], [5.847, 7.08, 12.467], [7.37, 8.236, 5.607], [1.784, 0.024, 12.333], [3.783, 0.12, 7.302], [2.716, 4.434, 9.971], [3.461, 9.398, 6.271], [9.332, 10.148, 11.948], [7.291, 8.768, 8.813], [8.755, 1.414, 7.798], [9.629, 3.187, 13.272], [9.261, 4.756, 12.945], [7.72, 3.918, 10.326], [7.747, 2.257, 14.424], [4.926, 3.903, 11.741], [2.096, 7.242, 5.402], [6.136, 8.044, 7.923], [7.091, 1.838, 5.669], [1.945, 3.906, 13.658], [9.135, 4.276, 7.018], [0.604, 6.722, 5.889], [6.324, 7.329, 6.459], [3.176, 3.6, 8.653], [1.504, 1.585, 12.493], [2.391, 10.074, 13.738], [8.161, 2.383, 10.007], [7.843, 4.937, 9.036], [9.776, 2.42, 5.523], [8.597, 8.942, 12.743], [1.865, 8.263, 9.486], [1.421, 3.504, 6.688], [3.222, 7.095, 7.724], [8.6, 4.656, 11.456], [3.409, 7.758, 6.246], [8.639, 8.682, 7.854], [5.053, 6.117, 13.483], [4.869, 7.239, 5.738], [4.408, 8.227, 10.596], [10.0, 7.893, 5.624], [8.78, 8.806, 6.205], [2.733, 10.179, 11.1], [7.026, 10.352, 9.061], [6.223, 3.586, 10.867], [2.258, 2.987, 12.388], [6.028, 9.678, 12.217], [1.764, 3.6, 10.964], [5.224, 0.85, 7.078], [3.758, 9.966, 8.763], [8.212, 5.383, 14.033], [4.044, 4.895, 10.793], [0.204, 5.249, 5.268], [0.657, 6.54, 7.506], [3.194, 9.108, 9.993], [5.748, 2.313, 6.556], [9.149, 0.051, 10.373], [3.647, 7.78, 17.8], [1.995, 9.675, 16.301], [7.915, 2.503, 23.726], [9.049, 10.311, 18.508], [7.767, 9.341, 17.338], [5.003, 4.383, 19.488], [4.925, 7.854, 19.572], [5.05, 0.942, 14.191], [1.153, 7.821, 14.492], [2.666, 6.008, 23.72], [10.218, 4.074, 19.644], [10.357, 2.506, 23.669], [5.89, 2.458, 16.405], [7.917, 6.002, 23.721], [2.659, 9.507, 23.724], [10.311, 7.759, 21.712], [9.062, 7.755, 23.299], [8.667, 4.92, 17.033], [6.475, 9.503, 22.199], [9.089, 2.534, 19.352], [9.063, 0.752, 23.301], [1.053, 5.94, 20.003], [7.588, 4.25, 21.909], [6.282, 7.707, 17.973], [6.289, 9.45, 20.092], [3.809, 0.754, 23.299], [5.061, 0.753, 21.714], [7.59, 0.751, 21.913], [2.117, 9.406, 18.239], [5.062, 7.752, 21.712], [3.809, 7.756, 23.296], [3.812, 4.255, 23.301], [10.271, 0.91, 19.546], [3.762, 9.652, 19.496], [3.889, 2.735, 12.19], [1.226, 6.008, 22.193], [7.566, 6.06, 18.437], [6.302, 6.064, 20.083], [6.475, 6.002, 22.198], [7.589, 7.754, 21.911], [5.061, 4.253, 21.716], [10.313, 0.754, 21.713], [1.068, 2.614, 20.105], [10.358, 6.007, 23.666], [5.005, 7.71, 16.202], [5.831, 2.545, 20.028], [0.804, 9.403, 19.991], [2.339, 7.758, 21.905], [2.34, 0.757, 21.907], [6.439, 0.568, 17.861], [6.474, 2.5, 22.199], [1.773, 5.726, 14.409], [1.223, 9.508, 22.194], [1.327, 0.818, 18.221], [5.252, 0.62, 19.595], [10.353, 9.508, 23.668], [1.226, 2.506, 22.196], [2.664, 2.507, 23.725], [3.253, 4.035, 18.559], [9.021, 5.772, 19.779], [1.1, 7.628, 18.104], [2.673, 5.581, 16.25], [5.1, 9.503, 23.666], [9.062, 4.252, 23.296], [5.106, 2.503, 23.673], [5.108, 6.007, 23.672], [7.911, 9.503, 23.732], [2.34, 4.256, 21.909], [0.478, 4.515, 17.704], [2.396, 5.958, 18.174], [10.312, 4.252, 21.71], [10.255, 7.535, 19.587], [5.678, 6.196, 15.036], [6.07, 4.827, 17.821], [8.651, 9.113, 15.615], [10.039, 5.075, 16.762], [4.08, 1.483, 14.749], [9.426, 7.492, 14.26], [6.96, 10.332, 13.999], [3.821, 6.152, 19.685], [7.074, 8.088, 10.28], [10.474, 5.751, 15.71], [0.019, 5.788, 13.051], [8.754, 2.175, 13.529], [2.414, 2.498, 17.328], [8.783, 7.71, 18.182], [5.586, 1.522, 17.26], [3.11, 2.034, 15.352], [6.924, 4.112, 15.456], [3.459, 6.206, 13.442], [4.3, 1.423, 17.899], [6.136, 9.248, 15.878]]}, "structure_after_r2SCAN": {"cell_angstrom": [10.5, 10.5, 29.0], "elements": "Si Si O O O O Si Si O Si Si Si O O Si O O O O O Si Si Si O Si Si O O Si Si O Si O O O O O Si Si O O O O O O O O O O O Si O Si O O O Si O O O Si O O O O O O O O Si Si O O O O O Hf Hf Hf O O O Hf O O O O O Hf O Hf O Hf O O O O Hf O O Hf O Hf Hf Hf O O Hf Hf O Hf O O O O O Hf O O O O O Hf Hf Hf O Hf O Hf O O O O O O Hf O O O O O Hf O Hf O O O B B Y Y O O O O B Y O B O Y O O O", "tags": "11101110100010000010101010011111000100001110011001001010010111100110010111211111121212222121212112221222111211222212111221212112221111222222112111111111111111111111", "positions_angstrom": [[2.272, 8.921, 14.781], [8.272, 0.918, 9.28], [1.851, 5.705, 9.567], [2.651, 1.291, 7.264], [3.735, 8.269, 14.839], [8.919, 0.895, 12.786], [5.865, 8.27, 11.33], [8.625, 1.405, 6.155], [0.428, 9.693, 12.034], [2.862, 2.906, 7.195], [1.826, 6.92, 8.548], [10.411, 3.842, 6.105], [5.494, 4.479, 13.084], [6.499, 3.457, 7.428], [7.624, 4.631, 7.472], [4.256, 3.054, 6.274], [7.015, 5.874, 6.648], [8.949, 10.359, 5.732], [5.902, 7.0, 12.379], [7.37, 8.236, 5.607], [1.802, -0.015, 12.27], [3.783, 0.12, 7.302], [2.712, 4.434, 9.957], [3.461, 9.398, 6.271], [9.387, 10.099, 11.867], [7.291, 8.768, 8.813], [8.755, 1.414, 7.798], [9.681, 3.153, 13.219], [9.297, 4.716, 12.884], [7.716, 3.886, 10.293], [7.724, 2.228, 14.239], [4.926, 3.833, 11.678], [2.096, 7.242, 5.402], [6.136, 8.044, 7.923], [7.091, 1.838, 5.669], [1.98, 3.843, 13.615], [9.135, 4.276, 7.018], [0.604, 6.722, 5.889], [6.324, 7.329, 6.459], [3.176, 3.6, 8.653], [1.483, 1.541, 12.394], [2.377, 10.087, 13.701], [8.195, 2.357, 10.013], [7.843, 4.937, 9.036], [9.776, 2.42, 5.523], [8.619, 8.914, 12.658], [1.866, 8.262, 9.484], [1.421, 3.504, 6.688], [3.222, 7.095, 7.724], [8.574, 4.618, 11.436], [3.409, 7.758, 6.246], [8.639, 8.682, 7.854], [5.086, 6.053, 13.384], [4.869, 7.239, 5.738], [4.431, 8.155, 10.531], [10.0, 7.893, 5.624], [8.78, 8.806, 6.205], [2.813, 10.135, 11.101], [7.026, 10.352, 9.061], [6.211, 3.524, 10.791], [2.258, 2.934, 12.328], [6.017, 9.618, 12.153], [1.754, 3.59, 10.935], [5.224, 0.85, 7.078], [3.758, 9.966, 8.763], [8.27, 5.354, 13.984], [4.045, 4.867, 10.784], [0.204, 5.249, 5.268], [0.657, 6.54, 7.506], [3.221, 9.071, 9.969], [5.748, 2.313, 6.556], [9.196, 0.017, 10.304], [3.706, 7.747, 17.674], [2.007, 9.601, 16.209], [7.968, 2.451, 23.575], [9.111, 10.278, 18.351], [7.826, 9.288, 17.206], [5.074, 4.325, 19.331], [4.993, 7.801, 19.421], [5.047, 0.848, 14.099], [1.195, 7.779, 14.365], [2.718, 5.956, 23.569], [10.275, 4.024, 19.491], [10.41, 2.454, 23.518], [5.913, 2.388, 16.251], [7.97, 5.95, 23.57], [2.711, 9.455, 23.572], [10.364, 7.707, 21.561], [9.114, 7.703, 23.148], [8.754, 4.862, 16.923], [6.528, 9.451, 22.048], [9.15, 2.489, 19.195], [9.115, 0.7, 23.15], [1.116, 5.885, 19.862], [7.641, 4.198, 21.758], [6.338, 7.643, 17.817], [6.364, 9.398, 19.936], [3.862, 0.702, 23.148], [5.114, 0.701, 21.563], [7.643, 0.699, 21.762], [2.174, 9.352, 18.132], [5.114, 7.7, 21.561], [3.862, 7.704, 23.145], [3.864, 4.203, 23.149], [10.324, 0.864, 19.398], [3.83, 9.598, 19.377], [3.887, 2.666, 12.122], [1.278, 5.956, 22.042], [7.634, 6.006, 18.294], [6.372, 6.007, 19.933], [6.528, 5.95, 22.047], [7.642, 7.702, 21.76], [5.114, 4.201, 21.565], [10.365, 0.702, 21.562], [1.127, 2.573, 19.954], [10.411, 5.955, 23.515], [5.052, 7.68, 16.064], [5.897, 2.49, 19.882], [0.854, 9.348, 19.856], [2.392, 7.706, 21.754], [2.393, 0.705, 21.756], [6.476, 0.493, 17.694], [6.527, 2.448, 22.048], [1.818, 5.688, 14.289], [1.275, 9.456, 22.042], [1.389, 0.764, 18.108], [5.314, 0.564, 19.447], [10.406, 9.456, 23.517], [1.279, 2.454, 22.044], [2.717, 2.455, 23.574], [3.328, 3.981, 18.41], [9.081, 5.716, 19.641], [1.159, 7.57, 17.974], [2.754, 5.552, 16.116], [5.153, 9.451, 23.515], [9.115, 4.199, 23.145], [5.159, 2.451, 23.522], [5.16, 5.955, 23.521], [7.963, 9.451, 23.58], [2.393, 4.204, 21.758], [0.564, 4.446, 17.562], [2.468, 5.909, 18.032], [10.365, 4.2, 21.559], [10.316, 7.477, 19.442], [5.704, 6.149, 14.931], [6.145, 4.759, 17.673], [8.74, 9.063, 15.518], [10.117, 5.019, 16.635], [4.079, 1.401, 14.642], [9.48, 7.467, 14.136], [6.99, 10.315, 13.878], [3.897, 6.097, 19.532], [7.117, 8.057, 10.26], [10.549, 5.713, 15.596], [0.063, 5.736, 12.947], [8.79, 2.138, 13.414], [2.446, 2.446, 17.206], [8.831, 7.669, 18.07], [5.615, 1.448, 17.105], [3.11, 1.962, 15.235], [6.926, 4.067, 15.325], [3.499, 6.169, 13.327], [4.34, 1.351, 17.761], [6.208, 9.188, 15.716]]}, "run_times": ["melt and quench of 2 cells with the learned potential PET-MAD, 64 runs (164 atoms): 2,114 to 5,485 s each on 4 vCPUs (AMD EPYC, Intel Xeon).", "r²SCAN relaxation, 128 runs (164 atoms): 118 to 1,173 s each on 16 vCPUs (AMD EPYC, Intel Xeon).", "HSE06 single point, 4 runs (164 atoms): 602 to 1,145 s each on 16 vCPUs (Intel Xeon)."]}